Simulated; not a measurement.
{"material": "MgCu₂ on 4H-SiC(000-1)", "family": "contacts to silicon carbide", "design": {"semiconductor": "4H-SiC", "face": "(000-1)", "contact": "MgCu2"}, "name": "MgCu₂ on 4H-SiC(000-1)", "semiconductor": "4H-SiC", "semiconductor_face": "(000-1)", "contact": "MgCu2", "contact_structure": "relaxed from COD 1524810", "contact_space_group": "Fd-3m", "spin": "none, so any magnetic order is left out", "terminating_element": null, "segregated_element": null, "method": "Periodic cells of alternating semiconductor and contact, each with two interfaces and its own orientation of the contact, which takes the strain. The learned potential PET-MAD chose each cell's endings and arrangement. Our DFT code then relaxed all but the semiconductor's middle in r²SCAN (PAW, 480 eV). A barrier joins r²SCAN's Fermi level to the bulk's HSE06 band edges through the electrostatic potential in that middle, with spin–orbit coupling in the valence edge. It is the named face's, and the interface energy is the mean of that face's and the opposite one's. The interface energy is against the bulk semiconductor and the strained contact, whose strain energy is the learned potential's, at the chemical potentials given, which are in the middle of any range that is left free, and against the pure element for any added atoms. That with no reservoir has each cell at the potentials that favour it least, of those that the two crystals allow. A relaxation has settled once its forces are under 0.12 eV/Å and the next step promises under 0.03 eV, or once they are under 0.35 eV/Å and two steps have gained under 0.03 eV.", "check_against_measurements": {"summary": "This method failed its comparison with measurements on such contacts. Against 8 published barriers of cleanly laid or reacted contacts on bare 6H-SiC, it was 0.39 eV off (root mean square), and 0.18 eV too high on average. Seven more, on oxygen-covered 3C-SiC, were 0.71 eV too low. Over all 15, the difference between two contacts was 0.51 eV off, which is worse than the 0.41 eV of predicting none, and had the right sign in only 12 of 23 pairs that differ by 0.2 eV or more. Most compounds, and interface energies, are unchecked. The calculated gaps are 0.11 to 0.14 eV under the measured ones in Hara's thesis (Kyoto University). So these values are this method's, and aren't known to be a real contact's.", "properties": {}}, "notes": ["with one cell, the barrier is that of the arrangement found, and another search could give a different one", "on this polar face the barrier is rough, as the potential's slope in the semiconductor's middle is followed in a straight line to the face", "every interface is clean and at 0 K; the search lets the outer 3 to 4 Å of each crystal mix, which for a reactive metal can take up most or all of the contact, as that may be only 11 Å thick", "the search is short and can miss the lowest arrangement, and the barriers have no image lowering or band bending", "the k-mesh is shifted to leave out the zone's centre, so states at a band's very edge aren't sampled; a negative barrier means that the Fermi level lies in the band, and its size is rough", "VASP supplied the band edges' small steps from the k-mesh to the true extrema, and the spin–orbit shift", "the search could add or remove outer atoms, so the element that meets the contact needn't be the one that usually ends this face"], "electron_barrier_eV": 1.97, "hole_barrier_eV": 1.17, "hse06_band_gap_eV": 3.14, "interface_energy_J_per_m2": 1.57, "interface_energy_with_no_reservoir_J_per_m2": 1.71, "values_are": "means over the cells", "cells_without_a_result": 0, "barrier_standard_error_eV": 0.27, "barrier_standard_error_is": "from the 0.27 eV by which such a contact's cells usually scatter", "chemical_potentials_against_the_elements_eV": {"Si": -0.36, "C": -0.36, "Mg": -0.19, "Cu": -0.1}, "cells": [{"contact_face": "(111)", "contact_strains_percent": [-4.5, -4.5], "area_angstrom2": 57.4, "formula": "C63Cu39Mg21Si65", "electron_barrier_eV": 1.97, "hole_barrier_eV": 1.17, "interface_energy_J_per_m2": 1.57, "rough_electron_barrier_at_the_opposite_face_eV": 1.66, "k_mesh": [4, 4, 1], "largest_force_eV_per_angstrom": 0.079, "relaxation_settled": true, "thickest_mixed_layer_angstrom": 0.4, "contact_atoms": 60, "contact_atoms_over_3.6_angstrom_from_the_semiconductors": 39, "structure_from_the_learned_potential": {"lattice_angstrom": [[6.152, 5.327, 0.0], [-7.689, 2.664, 0.0], [-2.048, -0.005, 37.294]], "species": ["Cu", "Cu", "Cu", "Cu", "Cu", "Cu", "Cu", "Cu", "Cu", "Mg", "Mg", "Mg", "Si", "Cu", "Cu", "Cu", "Mg", "Mg", "Si", "Si", "Si", "Si", "Si", "Si", "Si", "C", "C", "C", "C", "C", "C", "C", "Si", "Si", "Si", "Si", "Si", "Si", "Si", "C", "C", "C", "C", "C", "C", "C", "Si", "Si", "Si", "Si", "Si", "Si", "Si", "C", "C", "C", "C", "C", "C", "C", "Si", "Si", "Si", "Si", "Si", "Si", "Si", "C", "C", "C", "C", "C", "C", "C", "Si", "Si", "Si", "Si", "Si", "Si", "Si", "C", "C", "C", "C", "C", "C", "C", "Si", "Si", "Si", "Si", "Si", "Si", "Si", "C", "C", "C", "C", "C", "C", "C", "Si", "Si", "Si", "Si", "Si", "Si", "Si", "C", "C", "C", "C", "C", "C", "C", "Si", "Si", "Si", "Si", "Si", "Si", "Si", "C", "C", "C", "C", "C", "C", "C", "Si", "Si", "Si", "Si", "Si", "Si", "Si", "C", "C", "C", "C", "C", "C", "C", "Mg", "Cu", "Cu", "Cu", "Si", "Mg", "Mg", "Mg", "Cu", "Cu", "Cu", "Cu", "Cu", "Cu", "Cu", "Cu", "Cu", "Mg", "Mg", "Mg", "Cu", "Cu", "Cu", "Mg", "Mg", "Mg", "Cu", "Cu", "Cu", "Cu", "Cu", "Cu", "Cu", "Cu", "Cu", "Mg", "Mg", "Mg", "Cu", "Cu", "Cu", "Mg", "Mg", "Mg"], "cartesian_positions_angstrom": [[3.602, 5.316, -14.851], [-0.246, 0.466, -14.85], [-0.255, 6.673, -14.843], [-1.032, 4.437, -14.839], [-1.811, 2.222, -14.85], [2.832, 3.121, -14.843], [-5.651, 3.56, -14.84], [1.294, 4.881, -14.838], [-3.327, 3.985, -14.84], [-2.557, 6.179, -13.305], [0.544, 2.692, -13.308], [-4.134, 1.795, -13.307], [-0.001, 5.333, -12.789], [-6.732, 2.521, -12.686], [2.475, 4.578, -12.684], [-1.893, 3.564, -12.682], [-4.615, 4.444, -12.537], [-1.535, 0.892, -12.478], [-1.471, 7.972, -10.436], [-1.549, 2.736, -10.434], [3.025, 5.286, -10.434], [0.002, 5.332, -10.4], [-3.06, 5.315, -10.389], [-4.633, 2.664, -10.387], [1.547, 2.689, -10.384], [-1.537, 0.892, -9.871], [-1.531, 6.212, -9.766], [0.004, 3.563, -9.766], [1.531, 6.218, -9.767], [3.089, 3.546, -9.729], [-3.089, 3.55, -9.729], [-6.148, 3.57, -9.731], [-1.538, 0.892, -7.925], [-1.537, 6.217, -7.872], [0.001, 3.558, -7.872], [1.535, 6.219, -7.872], [-3.082, 3.553, -7.854], [3.08, 3.552, -7.854], [-6.151, 3.561, -7.855], [4.618, 4.453, -7.265], [-0.012, 1.779, -7.265], [-3.07, 1.77, -7.266], [-0.001, 7.107, -7.251], [1.537, 4.444, -7.25], [-1.539, 4.443, -7.251], [-4.615, 4.443, -7.23], [-0.005, 1.777, -5.359], [1.537, 4.441, -5.352], [-4.613, 4.441, -5.343], [4.617, 4.447, -5.358], [-3.071, 1.773, -5.359], [-1.537, 4.442, -5.353], [0.001, 7.104, -5.353], [-6.154, 3.554, -4.723], [3.078, 3.556, -4.723], [-3.074, 3.55, -4.723], [-1.538, 6.217, -4.724], [-1.538, 0.889, -4.723], [-0.0, 3.552, -4.724], [1.54, 6.217, -4.725], [-6.152, 3.552, -2.832], [3.076, 3.552, -2.832], [-3.076, 3.552, -2.832], [-1.538, 6.215, -2.832], [-1.538, 0.888, -2.832], [0.0, 3.552, -2.832], [1.538, 6.215, -2.832], [-4.614, 2.664, -2.209], [-3.076, 5.327, -2.209], [-1.538, 2.664, -2.209], [0.0, 5.327, -2.209], [0.0, 0.0, -2.209], [1.538, 2.664, -2.209], [3.076, 5.327, -2.209], [-4.614, 2.664, -0.315], [-3.076, 5.327, -0.315], [-1.538, 2.664, -0.315], [0.0, 5.327, -0.315], [0.0, 0.0, -0.315], [1.538, 2.664, -0.315], [3.076, 5.327, -0.315], [-6.152, 3.552, 0.315], [3.076, 3.552, 0.315], [-3.076, 3.552, 0.315], [-1.538, 6.215, 0.315], [-1.538, 0.888, 0.315], [0.0, 3.552, 0.315], [1.538, 6.215, 0.315], [-6.152, 3.552, 2.203], [3.076, 3.552, 2.203], [-3.076, 3.552, 2.203], [-1.538, 6.215, 2.203], [-1.538, 0.888, 2.203], [0.0, 3.552, 2.203], [1.538, 6.215, 2.203], [0.0, 1.776, 2.826], [1.538, 4.44, 2.826], [-4.614, 4.44, 2.826], [4.614, 4.44, 2.826], [-3.076, 1.776, 2.826], [-1.538, 4.44, 2.826], [0.0, 7.103, 2.826], [-0.001, 1.775, 4.726], [1.534, 4.437, 4.725], [-4.611, 4.437, 4.724], [4.614, 4.442, 4.725], [-3.076, 1.776, 4.726], [-1.538, 4.438, 4.726], [0.0, 7.103, 4.721], [-6.15, 3.549, 5.35], [3.075, 3.551, 5.347], [-3.073, 3.55, 5.361], [-1.538, 6.217, 5.35], [-1.539, 0.89, 5.361], [-0.003, 3.548, 5.361], [1.536, 6.214, 5.351], [3.075, 3.548, 7.235], [-6.151, 3.545, 7.241], [1.533, 6.213, 7.242], [-1.536, 6.215, 7.242], [-3.067, 3.545, 7.259], [-0.009, 3.542, 7.259], [-1.54, 0.895, 7.259], [1.54, 2.654, 7.852], [-3.072, 5.33, 7.852], [3.068, 5.325, 7.852], [-0.001, -0.002, 7.862], [-4.613, 2.659, 7.863], [-0.002, 5.323, 7.864], [-1.539, 2.661, 7.917], [1.54, 2.644, 9.743], [3.061, 5.332, 9.744], [-3.061, 5.333, 9.744], [-0.02, 0.007, 9.764], [-4.594, 2.674, 9.764], [0.002, 5.3, 9.766], [-1.537, 2.661, 9.872], [3.076, 3.548, 10.338], [-6.144, 3.545, 10.416], [-1.564, 0.869, 10.418], [-3.076, 3.578, 10.418], [-1.539, 6.221, 10.418], [1.531, 6.206, 10.418], [0.027, 3.532, 10.418], [0.004, 7.103, 11.868], [0.745, 4.442, 12.124], [5.014, 5.123, 12.125], [-4.21, 3.749, 12.129], [3.078, 3.547, 12.273], [0.594, 1.879, 12.308], [-3.283, 1.204, 12.315], [-1.926, 4.917, 12.326], [-1.27, 7.569, 14.166], [-5.103, 2.642, 14.169], [0.235, 5.762, 14.168], [-0.512, 3.56, 14.205], [-1.266, 1.326, 14.206], [-2.822, 3.096, 14.207], [1.788, 4.011, 14.237], [4.128, 4.436, 14.238], [-4.364, 4.86, 14.242], [1.033, 1.77, 15.657], [2.564, 6.209, 15.659], [-2.045, 5.328, 15.66], [0.004, 7.101, 16.24], [3.078, 3.549, 16.275], [-1.532, 2.66, 16.252], [0.523, 4.436, 16.796], [-4.1, 3.552, 16.796], [5.129, 5.318, 16.796], [-1.02, 6.212, 18.31], [2.054, 2.66, 18.331], [-2.56, 1.774, 18.31], [-6.405, 3.104, 18.313], [2.823, 4.881, 18.328], [-1.789, 3.993, 18.31], [1.286, 6.658, 18.311], [-3.327, 5.768, 18.328], [-0.252, 2.215, 18.314], [0.514, 4.436, 19.848], [-4.095, 3.55, 19.849], [5.132, 5.322, 19.849], [1.026, 1.77, 20.384], [2.566, 6.216, 20.373], [-2.043, 5.323, 20.382], [0.001, 7.094, 20.922], [3.086, 3.547, 20.925], [-1.536, 2.666, 20.922]]}, "structure_relaxed_in_r2scan": {"lattice_angstrom": [[6.152, 5.327, 0.0], [-7.689, 2.664, 0.0], [-2.052, -0.054, 37.35]], "species": ["Cu", "Cu", "Cu", "Cu", "Cu", "Cu", "Cu", "Cu", "Cu", "Mg", "Mg", "Mg", "Si", "Cu", "Cu", "Cu", "Mg", "Mg", "Si", "Si", "Si", "Si", "Si", "Si", "Si", "C", "C", "C", "C", "C", "C", "C", "Si", "Si", "Si", "Si", "Si", "Si", "Si", "C", "C", "C", "C", "C", "C", "C", "Si", "Si", "Si", "Si", "Si", "Si", "Si", "C", "C", "C", "C", "C", "C", "C", "Si", "Si", "Si", "Si", "Si", "Si", "Si", "C", "C", "C", "C", "C", "C", "C", "Si", "Si", "Si", "Si", "Si", "Si", "Si", "C", "C", "C", "C", "C", "C", "C", "Si", "Si", "Si", "Si", "Si", "Si", "Si", "C", "C", "C", "C", "C", "C", "C", "Si", "Si", "Si", "Si", "Si", "Si", "Si", "C", "C", "C", "C", "C", "C", "C", "Si", "Si", "Si", "Si", "Si", "Si", "Si", "C", "C", "C", "C", "C", "C", "C", "Si", "Si", "Si", "Si", "Si", "Si", "Si", "C", "C", "C", "C", "C", "C", "C", "Mg", "Cu", "Cu", "Cu", "Si", "Mg", "Mg", "Mg", "Cu", "Cu", "Cu", "Cu", "Cu", "Cu", "Cu", "Cu", "Cu", "Mg", "Mg", "Mg", "Cu", "Cu", "Cu", "Mg", "Mg", "Mg", "Cu", "Cu", "Cu", "Cu", "Cu", "Cu", "Cu", "Cu", "Cu", "Mg", "Mg", "Mg", "Cu", "Cu", "Cu", "Mg", "Mg", "Mg"], "cartesian_positions_angstrom": [[3.614, 5.309, -14.859], [-0.238, 0.467, -14.849], [-0.25, 6.677, -14.833], [-1.028, 4.436, -14.851], [-1.816, 2.224, -14.853], [2.844, 3.128, -14.856], [-5.652, 3.57, -14.879], [1.308, 4.894, -14.852], [-3.319, 3.985, -14.879], [-2.552, 6.166, -13.287], [0.57, 2.699, -13.288], [-4.137, 1.788, -13.288], [0.006, 5.32, -12.783], [-6.725, 2.524, -12.652], [2.501, 4.567, -12.666], [-1.886, 3.544, -12.676], [-4.598, 4.433, -12.547], [-1.536, 0.884, -12.457], [-1.477, 7.971, -10.429], [-1.556, 2.731, -10.436], [3.025, 5.28, -10.438], [0.001, 5.327, -10.396], [-3.063, 5.317, -10.404], [-4.64, 2.657, -10.403], [1.542, 2.684, -10.4], [-1.54, 0.89, -9.867], [-1.532, 6.207, -9.767], [0.001, 3.56, -9.766], [1.528, 6.214, -9.767], [3.088, 3.54, -9.728], [-3.098, 3.547, -9.733], [-6.152, 3.57, -9.726], [-1.54, 0.89, -7.92], [-1.54, 6.214, -7.873], [-0.001, 3.553, -7.873], [1.534, 6.217, -7.874], [-3.086, 3.55, -7.856], [3.08, 3.548, -7.854], [-6.153, 3.56, -7.852], [4.617, 4.45, -7.259], [-0.012, 1.777, -7.258], [-3.073, 1.769, -7.26], [-0.002, 7.104, -7.247], [1.537, 4.44, -7.247], [-1.54, 4.44, -7.248], [-4.616, 4.44, -7.226], [-0.007, 1.777, -5.357], [1.537, 4.44, -5.352], [-4.614, 4.44, -5.343], [4.616, 4.445, -5.357], [-3.074, 1.772, -5.358], [-1.538, 4.44, -5.352], [-0.001, 7.103, -5.352], [-6.155, 3.553, -4.723], [3.078, 3.554, -4.723], [-3.075, 3.549, -4.722], [-1.539, 6.216, -4.723], [-1.539, 0.888, -4.722], [-0.001, 3.551, -4.723], [1.538, 6.216, -4.724], [-6.152, 3.552, -2.832], [3.076, 3.552, -2.832], [-3.076, 3.552, -2.832], [-1.538, 6.215, -2.832], [-1.538, 0.888, -2.832], [0.0, 3.552, -2.832], [1.538, 6.215, -2.832], [-4.614, 2.664, -2.209], [-3.076, 5.327, -2.209], [-1.538, 2.664, -2.209], [0.0, 5.327, -2.209], [0.0, 0.0, -2.209], [1.538, 2.664, -2.209], [3.076, 5.327, -2.209], [-4.614, 2.664, -0.315], [-3.076, 5.327, -0.315], [-1.538, 2.664, -0.315], [0.0, 5.327, -0.315], [0.0, 0.0, -0.315], [1.538, 2.664, -0.315], [3.076, 5.327, -0.315], [-6.152, 3.552, 0.315], [3.076, 3.552, 0.315], [-3.076, 3.552, 0.315], [-1.538, 6.215, 0.315], [-1.538, 0.888, 0.315], [0.0, 3.552, 0.315], [1.538, 6.215, 0.315], [-6.152, 3.552, 2.203], [3.076, 3.552, 2.203], [-3.076, 3.552, 2.203], [-1.538, 6.215, 2.203], [-1.538, 0.888, 2.203], [0.0, 3.552, 2.203], [1.538, 6.215, 2.203], [0.0, 1.776, 2.826], [1.538, 4.44, 2.826], [-4.614, 4.44, 2.826], [4.614, 4.44, 2.826], [-3.076, 1.776, 2.826], [-1.538, 4.44, 2.826], [0.0, 7.103, 2.826], [0.0, 1.776, 4.721], [1.536, 4.439, 4.721], [-4.611, 4.438, 4.722], [4.615, 4.443, 4.721], [-3.075, 1.777, 4.721], [-1.537, 4.44, 4.721], [0.0, 7.104, 4.718], [-6.151, 3.551, 5.347], [3.076, 3.552, 5.344], [-3.071, 3.551, 5.355], [-1.537, 6.217, 5.346], [-1.538, 0.892, 5.354], [-0.002, 3.55, 5.354], [1.537, 6.216, 5.346], [3.076, 3.552, 7.228], [-6.15, 3.548, 7.233], [1.536, 6.216, 7.232], [-1.535, 6.218, 7.233], [-3.067, 3.548, 7.248], [-0.006, 3.546, 7.246], [-1.539, 0.896, 7.247], [1.541, 2.658, 7.847], [-3.072, 5.332, 7.847], [3.071, 5.327, 7.848], [0.0, 0.002, 7.856], [-4.611, 2.662, 7.855], [-0.0, 5.326, 7.854], [-1.536, 2.663, 7.907], [1.541, 2.65, 9.732], [3.063, 5.332, 9.733], [-3.063, 5.336, 9.731], [-0.027, 0.005, 9.75], [-4.595, 2.684, 9.749], [0.008, 5.301, 9.747], [-1.536, 2.664, 9.844], [3.077, 3.55, 10.336], [-6.148, 3.55, 10.401], [-1.563, 0.87, 10.415], [-3.078, 3.583, 10.412], [-1.534, 6.218, 10.398], [1.533, 6.214, 10.402], [0.031, 3.54, 10.415], [-0.008, 7.112, 11.852], [0.754, 4.471, 12.149], [5.007, 5.151, 12.167], [-4.228, 3.753, 12.146], [3.082, 3.576, 12.254], [0.518, 1.911, 12.216], [-3.238, 1.282, 12.216], [-1.897, 4.825, 12.214], [-1.268, 7.593, 14.201], [-5.1, 2.635, 14.191], [0.217, 5.774, 14.202], [-0.524, 3.584, 14.207], [-1.258, 1.34, 14.209], [-2.832, 3.1, 14.209], [1.778, 4.008, 14.245], [4.121, 4.45, 14.257], [-4.358, 4.878, 14.229], [1.037, 1.782, 15.669], [2.568, 6.206, 15.673], [-2.058, 5.334, 15.68], [0.005, 7.112, 16.268], [3.074, 3.54, 16.291], [-1.534, 2.671, 16.261], [0.527, 4.435, 16.813], [-4.103, 3.558, 16.813], [5.124, 5.308, 16.811], [-1.016, 6.193, 18.331], [2.053, 2.658, 18.369], [-2.557, 1.764, 18.33], [-6.405, 3.093, 18.344], [2.831, 4.871, 18.357], [-1.794, 3.984, 18.331], [1.289, 6.648, 18.333], [-3.327, 5.76, 18.363], [-0.25, 2.203, 18.332], [0.514, 4.416, 19.884], [-4.092, 3.536, 19.882], [5.134, 5.294, 19.876], [1.031, 1.736, 20.414], [2.57, 6.189, 20.417], [-2.043, 5.293, 20.429], [-0.006, 7.054, 20.979], [3.096, 3.518, 20.982], [-1.536, 2.647, 20.98]]}}], "notes_on_the_results": {"notes": ["the search could add or remove atoms at the chemical potentials given, as if from a reservoir, and the interface energy includes what that gained; had the two crystals been their only source, with pure elements left over, the same cells would give 1.71 J/m², or less if those elements reacted in turn"]}, "run_times": ["structure search with the learned potential PET-MAD, 2 runs (188 to 243 atoms): 1,550 to 1,848 s each on 16 vCPUs (AMD EPYC).", "r²SCAN relaxation in our DFT code (188 atoms): 178 s on 16 vCPUs (AMD EPYC).", "r²SCAN single point in our DFT code (188 atoms): 2,488 s on 16 vCPUs (Intel Xeon)."]}